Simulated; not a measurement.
{"series": "Adatoms on Si(100)-(2×1), with one OH and one H on each dimer, and every OH on the same side of the row", "what_changes": "the adatom", "about": "These values are gathered from the members' own records, and the series may have further members that aren't given here. A pair of members is compared in the methods that have both. The methods disagree on it if two put it in opposite orders, each by more than any stated margin, and it's otherwise too close to tell if one is within that margin. Signs are counted likewise. A percentage is null where the mean size is within the margin. Agreement between methods doesn't show that they're right.", "quantities": [{"quantity": "barrier for hopping, in the easiest direction, in eV", "methods_and_checks": ["Plane-wave PAW in the DFT code. Sites and paths were searched on a learned potential that was corrected to each member's first method, and were converged in every semilocal one, while any hybrid's values are single points. A barrier for hopping is the highest saddle on the lowest route that was found from the adatom's lowest site to a copy of it, less that site's energy. On flat faces, mostly of metals, r²SCAN+rVV10's barriers have a median error of 26% against 87 measurements, which misses our mark of 20%. Only 9 of them weren't on metals."], "members": [{"member": "Na", "note": "Its own record lists a doubt. The search's lowest site opens no bond of the surface's caps. A separate start, with the atom inside one of the surface's bonds to H, ended with one O–H bond open, 2.10 eV higher in r²SCAN+rVV10. That is only a local minimum, and other such structures, which can be far lower, weren't sought.", "r²SCAN+rVV10": 0.412, "HSE06": 0.406}, {"member": "Mg", "note": "Its own record lists a doubt, and the adatom is only metastable on the surface. The search's lowest site opens no bond of the surface's caps. A separate start, with the atom inside one of the surface's bonds to H, ended with one O–H bond open, 1.45 eV lower in r²SCAN+rVV10. So any barriers are those of a metastable adatom, and the barrier to that reaction wasn't calculated. Any adsorption energy in this series is that of the opened structure.", "rev-vdW-DF2": 0.459, "PBEsol": 0.434}, {"member": "Al", "note": "Its own record lists a doubt, and the adatom is only metastable on the surface. The search's lowest site opens no bond of the surface's caps. A separate start, with the atom inside one of the surface's bonds to H, ended with one O–H bond open, 1.62 eV lower in r²SCAN+rVV10. So any barriers are those of a metastable adatom, and the barrier to that reaction wasn't calculated. Any adsorption energy in this series is that of the opened structure.", "r²SCAN+rVV10": 0.622, "rev-vdW-DF2": 0.56, "PBEsol": 0.412, "HSE06": 0.576}, {"member": "Co", "note": "Its own record lists a doubt. The search's lowest site opens no bond of the surface's caps. A separate start, with the atom inside one of the surface's bonds to H, ended with one O–H bond open, 1.29 eV higher in r²SCAN+rVV10. That is only a local minimum, and other such structures, which can be far lower, weren't sought.", "r²SCAN+rVV10": 1.006, "HSE06": 0.727}, {"member": "Ni", "note": "Its own record lists a doubt. The search's lowest site opens no bond of the surface's caps. A separate start, with the atom inside one of the surface's bonds to H, ended with one O–H bond open, 1.96 eV higher in r²SCAN+rVV10. That is only a local minimum, and other such structures, which can be far lower, weren't sought.", "r²SCAN+rVV10": 0.777, "rev-vdW-DF2": 0.628, "PBEsol": 0.811, "HSE06": 0.722}, {"member": "Zn", "note": "Its own record lists a doubt, and the adatom is only metastable on the surface. The search's lowest site opens no bond of the surface's caps. A separate start, with the atom inside one of the surface's bonds to H, ended with one O–H bond open, 0.69 eV lower in r²SCAN+rVV10. So any barriers are those of a metastable adatom, and the barrier to that reaction wasn't calculated. Any adsorption energy in this series is that of the opened structure.", "r²SCAN+rVV10": 0.221, "PBEsol": 0.194}, {"member": "Ga", "note": "Its own record lists a doubt, and the adatom is only metastable on the surface. The search's lowest site opens no bond of the surface's caps. A separate start, with the atom inside one of the surface's bonds to H, ended with one O–H bond open, 0.24 eV lower in r²SCAN+rVV10. So any barriers are those of a metastable adatom (though in rev-vdW-DF2 and PBEsol the search's site stays the lower), and the barrier to that reaction wasn't calculated. Any adsorption energy in this series is that of the opened structure in r²SCAN+rVV10, and otherwise the site's.", "r²SCAN+rVV10": 0.334, "rev-vdW-DF2": 0.366, "PBEsol": 0.175, "HSE06": 0.358}, {"member": "Ag", "note": "Its own record lists a doubt. The search's lowest site opens no bond of the surface's caps. A separate start, with the atom inside one of the surface's bonds to H, ended with one Si–H bond open, 0.75 eV higher in r²SCAN+rVV10. That is only a local minimum, and other such structures, which can be far lower, weren't sought.", "r²SCAN+rVV10": 0.055, "HSE06": 0.07}, {"member": "In", "note": "Its own record lists a doubt. The search's lowest site opens no bond of the surface's caps. A separate start, with the atom inside one of the surface's bonds to H, ended with one O–H bond open, 0.36 eV higher in r²SCAN+rVV10. That is only a local minimum, and other such structures, which can be far lower, weren't sought.", "r²SCAN+rVV10": 0.59, "rev-vdW-DF2": 0.576, "PBEsol": 0.411, "HSE06": 0.523}, {"member": "Sn", "note": "Its own record lists a doubt, and the adatom is only metastable on the surface. The search's lowest site opens no bond of the surface's caps. A separate start, with the atom inside one of the surface's bonds to H, ended with one O–H bond open, 0.17 eV lower in r²SCAN+rVV10. So any barriers are those of a metastable adatom, and the barrier to that reaction wasn't calculated. Any adsorption energy in this series is that of the opened structure.", "r²SCAN+rVV10": 1.363, "HSE06": 1.402}, {"member": "Ir", "note": "Its own record lists a doubt. The search's lowest site opens no bond of the surface's caps. A separate start, with the atom inside one of the surface's bonds to H, ended with one O–H bond open, 0.89 eV higher in r²SCAN+rVV10. That is only a local minimum, and the search itself converged a lower one with such a bond open, 0.55 eV above its lowest site."}, {"member": "Au", "note": "Its own record lists a doubt. The search's lowest site opens no bond of the surface's caps. A separate start, with the atom inside one of the surface's bonds to H, ended with one Si–H bond open, 0.43 eV higher in r²SCAN+rVV10. That is only a local minimum, and other such structures, which can be far lower, weren't sought.", "r²SCAN+rVV10": 0.845, "HSE06": 0.78}]}, {"quantity": "barrier for hopping, in any other direction, in eV", "methods_and_checks": ["Plane-wave PAW in the DFT code. Sites and paths were searched on a learned potential that was corrected to each member's first method, and were converged in every semilocal one, while any hybrid's values are single points. A barrier for hopping is the highest saddle on the lowest route that was found from the adatom's lowest site to a copy of it, less that site's energy. On flat faces, mostly of metals, r²SCAN+rVV10's barriers have a median error of 26% against 87 measurements, which misses our mark of 20%. Only 9 of them weren't on metals."], "members": [{"member": "Na", "note": "Its own record lists a doubt. The search's lowest site opens no bond of the surface's caps. A separate start, with the atom inside one of the surface's bonds to H, ended with one O–H bond open, 2.10 eV higher in r²SCAN+rVV10. That is only a local minimum, and other such structures, which can be far lower, weren't sought.", "r²SCAN+rVV10": 0.902, "rev-vdW-DF2": 0.873, "PBEsol": 0.813, "HSE06": 0.834}, {"member": "Mg", "note": "Its own record lists a doubt, and the adatom is only metastable on the surface. The search's lowest site opens no bond of the surface's caps. A separate start, with the atom inside one of the surface's bonds to H, ended with one O–H bond open, 1.45 eV lower in r²SCAN+rVV10. So any barriers are those of a metastable adatom, and the barrier to that reaction wasn't calculated. Any adsorption energy in this series is that of the opened structure.", "r²SCAN+rVV10": 0.772, "rev-vdW-DF2": 0.561, "PBEsol": 0.895, "HSE06": 0.314}, {"member": "Al", "note": "Its own record lists a doubt, and the adatom is only metastable on the surface. The search's lowest site opens no bond of the surface's caps. A separate start, with the atom inside one of the surface's bonds to H, ended with one O–H bond open, 1.62 eV lower in r²SCAN+rVV10. So any barriers are those of a metastable adatom, and the barrier to that reaction wasn't calculated. Any adsorption energy in this series is that of the opened structure.", "r²SCAN+rVV10": 0.784, "rev-vdW-DF2": 0.799, "PBEsol": 0.826, "HSE06": 0.67}, {"member": "Co", "note": "Its own record lists a doubt. The search's lowest site opens no bond of the surface's caps. A separate start, with the atom inside one of the surface's bonds to H, ended with one O–H bond open, 1.29 eV higher in r²SCAN+rVV10. That is only a local minimum, and other such structures, which can be far lower, weren't sought.", "r²SCAN+rVV10": 1.139, "HSE06": 0.866}, {"member": "Ga", "note": "Its own record lists a doubt, and the adatom is only metastable on the surface. The search's lowest site opens no bond of the surface's caps. A separate start, with the atom inside one of the surface's bonds to H, ended with one O–H bond open, 0.24 eV lower in r²SCAN+rVV10. So any barriers are those of a metastable adatom (though in rev-vdW-DF2 and PBEsol the search's site stays the lower), and the barrier to that reaction wasn't calculated. Any adsorption energy in this series is that of the opened structure in r²SCAN+rVV10, and otherwise the site's.", "r²SCAN+rVV10": 0.464, "rev-vdW-DF2": 0.504, "PBEsol": 0.499, "HSE06": 0.378}, {"member": "Ag", "note": "Its own record lists a doubt. The search's lowest site opens no bond of the surface's caps. A separate start, with the atom inside one of the surface's bonds to H, ended with one Si–H bond open, 0.75 eV higher in r²SCAN+rVV10. That is only a local minimum, and other such structures, which can be far lower, weren't sought.", "r²SCAN+rVV10": 0.726, "PBEsol": 0.798, "HSE06": 0.764}, {"member": "In", "note": "Its own record lists a doubt. The search's lowest site opens no bond of the surface's caps. A separate start, with the atom inside one of the surface's bonds to H, ended with one O–H bond open, 0.36 eV higher in r²SCAN+rVV10. That is only a local minimum, and other such structures, which can be far lower, weren't sought.", "r²SCAN+rVV10": 0.631, "rev-vdW-DF2": 0.583, "PBEsol": 0.588, "HSE06": 0.597}, {"member": "Pb", "note": "Its own record lists a doubt. The search's lowest site opens no bond of the surface's caps. A separate start, with the atom inside one of the surface's bonds to H, ended with one O–H bond open, 0.11 eV higher in r²SCAN+rVV10. That is only a local minimum, and other such structures, which can be far lower, weren't sought.", "r²SCAN+rVV10": 1.343, "rev-vdW-DF2": 1.325, "HSE06": 1.41}, {"member": "Bi", "note": "Its own record lists a doubt. The search's lowest site opens no bond of the surface's caps. A separate start, with the atom inside one of the surface's bonds to H, ended with one Si–H bond open, 0.64 eV higher in r²SCAN+rVV10. That is only a local minimum, and other such structures, which can be far lower, weren't sought.", "r²SCAN+rVV10": 2.059, "rev-vdW-DF2": 1.907, "PBEsol": 1.653, "HSE06": 2.003}], "agreement": {"margin": 0.02, "all methods": {"on_each_member's_sign": {"agree": 9, "disagree": 0}, "on_each_pair's_order": {"agree": 28, "disagree": 6, "too_close_to_tell": 2}}, "HSE06 against r²SCAN+rVV10": {"on_each_member's_sign": {"agree": 9, "disagree": 0}, "on_each_pair's_order": {"agree": 31, "disagree": 4, "too_close_to_tell": 1}, "mean_difference": -0.109, "mean_absolute_difference_as_percent_of_the_mean_size": 13.5, "mean_absolute_difference_in_changes_between_members_as_percent_of_their_mean_size": 34.0}, "rev-vdW-DF2 against r²SCAN+rVV10": {"on_each_member's_sign": {"agree": 7, "disagree": 0}, "on_each_pair's_order": {"agree": 19, "disagree": 1, "too_close_to_tell": 1}, "mean_difference": -0.0576, "mean_absolute_difference_as_percent_of_the_mean_size": 7.4, "mean_absolute_difference_in_changes_between_members_as_percent_of_their_mean_size": 17.6}, "PBEsol against r²SCAN+rVV10": {"on_each_member's_sign": {"agree": 7, "disagree": 0}, "on_each_pair's_order": {"agree": 17, "disagree": 1, "too_close_to_tell": 3}, "mean_difference": -0.038, "mean_absolute_difference_as_percent_of_the_mean_size": 12.8, "mean_absolute_difference_in_changes_between_members_as_percent_of_their_mean_size": 37.0}}}, {"quantity": "adsorption energy, in eV", "methods_and_checks": ["Plane-wave PAW in the DFT code. Sites and paths were searched on a learned potential that was corrected to each member's first method, and were converged in every semilocal one, while any hybrid's values are single points. An adsorption energy is from the clean slab and the free atom, and is negative where the atom binds. Against 26 measured adsorption energies of metal atoms, nearly all on metals, r²SCAN+rVV10's median error is 26% (0.53 eV; always guessing the measured median gives 15%), and it binds too strongly in 21. That misses our mark of 10%."], "members": [{"member": "Na", "note": "Its own record lists a doubt. The search's lowest site opens no bond of the surface's caps. A separate start, with the atom inside one of the surface's bonds to H, ended with one O–H bond open, 2.10 eV higher in r²SCAN+rVV10. That is only a local minimum, and other such structures, which can be far lower, weren't sought.", "r²SCAN+rVV10": -1.818, "rev-vdW-DF2": -1.64, "PBEsol": -1.853, "HSE06+D3(BJ)": -1.855}, {"member": "Mg", "note": "Its own record lists a doubt, and the adatom is only metastable on the surface. The search's lowest site opens no bond of the surface's caps. A separate start, with the atom inside one of the surface's bonds to H, ended with one O–H bond open, 1.45 eV lower in r²SCAN+rVV10. So any barriers are those of a metastable adatom, and the barrier to that reaction wasn't calculated. Any adsorption energy in this series is that of the opened structure.", "r²SCAN+rVV10": -2.338}, {"member": "Al", "note": "Its own record lists a doubt, and the adatom is only metastable on the surface. The search's lowest site opens no bond of the surface's caps. A separate start, with the atom inside one of the surface's bonds to H, ended with one O–H bond open, 1.62 eV lower in r²SCAN+rVV10. So any barriers are those of a metastable adatom, and the barrier to that reaction wasn't calculated. Any adsorption energy in this series is that of the opened structure.", "r²SCAN+rVV10": -3.409, "rev-vdW-DF2": -3.119, "PBEsol": -3.434}, {"member": "Si", "note": "Its own record lists a doubt, and the adatom is only metastable on the surface. A rearranged structure has an adsorption energy of -6.17 eV in r²SCAN+rVV10. Its lowest site has opened a bond of the surface's caps.", "r²SCAN+rVV10": -4.115, "rev-vdW-DF2": -3.954, "PBEsol": -4.247, "HSE06+D3(BJ)": -4.091}, {"member": "Ti", "note": "Its own record lists a doubt, and the adatom is only metastable on the surface. A rearranged structure has an adsorption energy of -5.69 eV in r²SCAN+rVV10. Its lowest site has opened a bond of the surface's caps.", "r²SCAN+rVV10": -4.147, "rev-vdW-DF2": -4.525, "PBEsol": -4.955, "HSE06+D3(BJ)": -4.004}, {"member": "V", "note": "Its own record lists a doubt, and the adatom is only metastable on the surface. A rearranged structure has an adsorption energy of -4.34 eV in r²SCAN+rVV10. Its lowest site has opened a bond of the surface's caps.", "r²SCAN+rVV10": -3.571, "rev-vdW-DF2": -3.68, "PBEsol": -3.922, "HSE06+D3(BJ)": -3.323}, {"member": "Cr", "note": "Its own record lists a doubt, and the adatom is only metastable on the surface. The search's lowest site opens no bond of the surface's caps. A separate start, with the atom inside one of the surface's bonds to H, ended with one O–H bond open, 0.49 eV lower in r²SCAN+rVV10. So any barriers are those of a metastable adatom (though in PBEsol the search's site stays the lower), and the barrier to that reaction wasn't calculated. Any adsorption energy in this series is that of the opened structure in r²SCAN+rVV10 and rev-vdW-DF2, and otherwise the site's.", "r²SCAN+rVV10": -2.172, "rev-vdW-DF2": -2.214, "PBEsol": -2.352}, {"member": "Mn", "note": "Its own record lists a doubt, and the adatom is only metastable on the surface. A rearranged structure has an adsorption energy of -1.62 eV in r²SCAN+rVV10. The search's lowest site opens no bond of the surface's caps. A separate start, with the atom inside one of the surface's bonds to H, ended with one O–H bond open, 1.18 eV lower in r²SCAN+rVV10. So any barriers are those of a metastable adatom (though in PBEsol the search's site stays the lower), and the barrier to that reaction wasn't calculated. Any adsorption energy in this series is that of the opened structure in r²SCAN+rVV10 and rev-vdW-DF2, and otherwise the site's.", "r²SCAN+rVV10": -2.527, "rev-vdW-DF2": -2.256, "PBEsol": -2.731}, {"member": "Fe", "note": "Its own record lists a doubt, and the adatom is only metastable on the surface. A rearranged structure has an adsorption energy of -3.26 eV in r²SCAN+rVV10. The search's lowest site opens no bond of the surface's caps. A separate start, with the atom inside one of the surface's bonds to H, ended with one O–H bond open, 0.24 eV higher in r²SCAN+rVV10. That is only a local minimum, and other such structures, which can be far lower, weren't sought.", "r²SCAN+rVV10": -3.049, "rev-vdW-DF2": -3.373, "PBEsol": -4.365, "HSE06+D3(BJ)": -1.645}, {"member": "Co", "note": "Its own record lists a doubt. The search's lowest site opens no bond of the surface's caps. A separate start, with the atom inside one of the surface's bonds to H, ended with one O–H bond open, 1.29 eV higher in r²SCAN+rVV10. That is only a local minimum, and other such structures, which can be far lower, weren't sought.", "r²SCAN+rVV10": -3.724, "PBEsol": -5.165, "HSE06+D3(BJ)": -2.282}, {"member": "Ni", "note": "Its own record lists a doubt. The search's lowest site opens no bond of the surface's caps. A separate start, with the atom inside one of the surface's bonds to H, ended with one O–H bond open, 1.96 eV higher in r²SCAN+rVV10. That is only a local minimum, and other such structures, which can be far lower, weren't sought.", "r²SCAN+rVV10": -4.27, "rev-vdW-DF2": -4.233, "PBEsol": -5.163, "HSE06+D3(BJ)": -3.19}, {"member": "Cu", "note": "Its own record lists a doubt, and the adatom is only metastable on the surface. A rearranged structure has an adsorption energy of -2.33 eV in r²SCAN+rVV10. The search's lowest site opens no bond of the surface's caps. A separate start, with the atom inside one of the surface's bonds to H, ended with one O–H bond open, 0.56 eV higher in r²SCAN+rVV10. That is only a local minimum, and the search itself converged a lower one with such a bond open, 0.12 eV above its lowest site.", "r²SCAN+rVV10": -1.993, "rev-vdW-DF2": -1.649, "PBEsol": -2.33, "HSE06+D3(BJ)": -1.333}, {"member": "Zn", "note": "Its own record lists a doubt, and the adatom is only metastable on the surface. The search's lowest site opens no bond of the surface's caps. A separate start, with the atom inside one of the surface's bonds to H, ended with one O–H bond open, 0.69 eV lower in r²SCAN+rVV10. So any barriers are those of a metastable adatom, and the barrier to that reaction wasn't calculated. Any adsorption energy in this series is that of the opened structure.", "r²SCAN+rVV10": -1.008, "rev-vdW-DF2": -0.533, "PBEsol": -0.74}, {"member": "Ga", "note": "Its own record lists a doubt, and the adatom is only metastable on the surface. The search's lowest site opens no bond of the surface's caps. A separate start, with the atom inside one of the surface's bonds to H, ended with one O–H bond open, 0.24 eV lower in r²SCAN+rVV10. So any barriers are those of a metastable adatom (though in rev-vdW-DF2 and PBEsol the search's site stays the lower), and the barrier to that reaction wasn't calculated. Any adsorption energy in this series is that of the opened structure in r²SCAN+rVV10, and otherwise the site's.", "r²SCAN+rVV10": -1.646, "rev-vdW-DF2": -1.443, "PBEsol": -1.782}, {"member": "Ge", "note": "Its own record lists a doubt, and the adatom is only metastable on the surface. A rearranged structure has an adsorption energy of -3.48 eV in r²SCAN+rVV10. Its lowest site has opened a bond of the surface's caps.", "r²SCAN+rVV10": -2.777, "rev-vdW-DF2": -2.797, "PBEsol": -2.898, "HSE06+D3(BJ)": -2.729}, {"member": "Zr", "note": "Its own record lists a doubt, and the adatom is only metastable on the surface. A rearranged structure has an adsorption energy of -7.08 eV in r²SCAN+rVV10. Its lowest site has opened a bond of the surface's caps.", "r²SCAN+rVV10": -5.148, "rev-vdW-DF2": -5.402, "PBEsol": -5.917, "HSE06+D3(BJ)": -5.267}, {"member": "Nb", "note": "Its own record lists a doubt, and the adatom is only metastable on the surface. A rearranged structure has an adsorption energy of -5.86 eV in r²SCAN+rVV10. Its lowest site has opened a bond of the surface's caps.", "r²SCAN+rVV10": -4.406, "rev-vdW-DF2": -4.933, "PBEsol": -5.246, "HSE06+D3(BJ)": -4.401}, {"member": "Mo", "note": "Its own record lists a doubt, and the adatom is only metastable on the surface. A rearranged structure has an adsorption energy of -3.63 eV in r²SCAN+rVV10. Its lowest site has opened a bond of the surface's caps.", "r²SCAN+rVV10": -2.767, "rev-vdW-DF2": -3.607, "PBEsol": -4.46, "HSE06+D3(BJ)": -2.622}, {"member": "Ru", "note": "Its own record lists a doubt, and the adatom is only metastable on the surface. A rearranged structure has an adsorption energy of -5.76 eV in r²SCAN+rVV10. Its lowest site has opened a bond of the surface's caps.", "r²SCAN+rVV10": -5.323, "rev-vdW-DF2": -5.695, "PBEsol": -6.482, "HSE06+D3(BJ)": -4.585}, {"member": "Rh", "note": "Its own record lists a doubt, and the adatom is only metastable on the surface. A rearranged structure has an adsorption energy of -4.99 eV in r²SCAN+rVV10. The search's lowest site opens no bond of the surface's caps. A separate start, with the atom inside one of the surface's bonds to H, ended with one Si–H bond open, 1.13 eV higher in r²SCAN+rVV10. That is only a local minimum, and other such structures, which can be far lower, weren't sought.", "r²SCAN+rVV10": -4.82, "rev-vdW-DF2": -5.042, "PBEsol": -6.037, "HSE06+D3(BJ)": -4.203}, {"member": "Pd", "note": "Its own record lists a doubt, and the adatom is only metastable on the surface. A rearranged structure has an adsorption energy of -4.08 eV in r²SCAN+rVV10. The search's lowest site opens no bond of the surface's caps. A separate start, with the atom inside one of the surface's bonds to H, ended with one O–H bond open, 1.66 eV higher in r²SCAN+rVV10. That is only a local minimum, and other such structures, which can be far lower, weren't sought.", "r²SCAN+rVV10": -3.557, "rev-vdW-DF2": -3.18, "PBEsol": -3.82, "HSE06+D3(BJ)": -3.116}, {"member": "Ag", "note": "Its own record lists a doubt. The search's lowest site opens no bond of the surface's caps. A separate start, with the atom inside one of the surface's bonds to H, ended with one Si–H bond open, 0.75 eV higher in r²SCAN+rVV10. That is only a local minimum, and other such structures, which can be far lower, weren't sought.", "r²SCAN+rVV10": -1.214, "rev-vdW-DF2": -0.974, "PBEsol": -1.494, "HSE06+D3(BJ)": -1.049}, {"member": "In", "note": "Its own record lists a doubt. The search's lowest site opens no bond of the surface's caps. A separate start, with the atom inside one of the surface's bonds to H, ended with one O–H bond open, 0.36 eV higher in r²SCAN+rVV10. That is only a local minimum, and other such structures, which can be far lower, weren't sought.", "r²SCAN+rVV10": -1.456, "rev-vdW-DF2": -1.444, "PBEsol": -1.722, "HSE06+D3(BJ)": -1.578}, {"member": "Sn", "note": "Its own record lists a doubt, and the adatom is only metastable on the surface. The search's lowest site opens no bond of the surface's caps. A separate start, with the atom inside one of the surface's bonds to H, ended with one O–H bond open, 0.17 eV lower in r²SCAN+rVV10. So any barriers are those of a metastable adatom, and the barrier to that reaction wasn't calculated. Any adsorption energy in this series is that of the opened structure.", "r²SCAN+rVV10": -2.269, "rev-vdW-DF2": -2.274, "PBEsol": -2.332}, {"member": "Sb", "note": "Its own record lists a doubt. The search's lowest site opens no bond of the surface's caps. A separate start, with the atom inside one of the surface's bonds to H, ended with one Si–H bond open, 0.63 eV higher in r²SCAN+rVV10. That is only a local minimum, and other such structures, which can be far lower, weren't sought.", "r²SCAN+rVV10": -2.138, "rev-vdW-DF2": -2.178, "PBEsol": -2.174, "HSE06+D3(BJ)": -2.273}, {"member": "Hf", "note": "Its own record lists a doubt, and the adatom is only metastable on the surface. A rearranged structure has an adsorption energy of -7.96 eV in r²SCAN+rVV10. Its lowest site has opened a bond of the surface's caps.", "r²SCAN+rVV10": -5.618, "rev-vdW-DF2": -5.493, "PBEsol": -5.918, "HSE06+D3(BJ)": -5.34}, {"member": "Ta", "note": "Its own record lists a doubt, and the adatom is only metastable on the surface. A rearranged structure has an adsorption energy of -7.40 eV in r²SCAN+rVV10. Its lowest site has opened a bond of the surface's caps.", "r²SCAN+rVV10": -5.701, "rev-vdW-DF2": -5.706, "PBEsol": -6.43, "HSE06+D3(BJ)": -5.472}, {"member": "W", "note": "Its own record lists a doubt, and the adatom is only metastable on the surface. A rearranged structure has an adsorption energy of -5.09 eV in r²SCAN+rVV10. Its lowest site has opened a bond of the surface's caps.", "r²SCAN+rVV10": -4.477, "rev-vdW-DF2": -5.026, "PBEsol": -5.883, "HSE06+D3(BJ)": -4.316}, {"member": "Re", "note": "Its own record lists a doubt, and the adatom is only metastable on the surface. A rearranged structure has an adsorption energy of -5.23 eV in r²SCAN+rVV10. Its lowest site has opened a bond of the surface's caps.", "r²SCAN+rVV10": -4.764, "PBEsol": -6.008, "HSE06+D3(BJ)": -4.255}, {"member": "Os", "note": "Its own record lists a doubt, and the adatom is only metastable on the surface. A rearranged structure has an adsorption energy of -7.08 eV in r²SCAN+rVV10. Its lowest site has opened a bond of the surface's caps.", "r²SCAN+rVV10": -6.565, "rev-vdW-DF2": -6.658, "PBEsol": -7.528, "HSE06+D3(BJ)": -5.969}, {"member": "Ir", "note": "Its own record lists a doubt. The search's lowest site opens no bond of the surface's caps. A separate start, with the atom inside one of the surface's bonds to H, ended with one O–H bond open, 0.89 eV higher in r²SCAN+rVV10. That is only a local minimum, and the search itself converged a lower one with such a bond open, 0.55 eV above its lowest site.", "r²SCAN+rVV10": -6.158, "rev-vdW-DF2": -6.199, "HSE06+D3(BJ)": -5.72}, {"member": "Pt", "note": "Its own record lists a doubt, and the adatom is only metastable on the surface. A rearranged structure has an adsorption energy of -5.43 eV in r²SCAN+rVV10. The search's lowest site opens no bond of the surface's caps. A separate start, with the atom inside one of the surface's bonds to H, ended with one Si–H bond open, 0.08 eV higher in r²SCAN+rVV10. That is only a local minimum, and other such structures, which can be far lower, weren't sought.", "r²SCAN+rVV10": -5.181, "rev-vdW-DF2": -5.116, "PBEsol": -5.735, "HSE06+D3(BJ)": -4.8}, {"member": "Au", "note": "Its own record lists a doubt. The search's lowest site opens no bond of the surface's caps. A separate start, with the atom inside one of the surface's bonds to H, ended with one Si–H bond open, 0.43 eV higher in r²SCAN+rVV10. That is only a local minimum, and other such structures, which can be far lower, weren't sought.", "r²SCAN+rVV10": -2.438, "rev-vdW-DF2": -2.163, "PBEsol": -2.316, "HSE06+D3(BJ)": -2.074}, {"member": "Pb", "note": "Its own record lists a doubt. The search's lowest site opens no bond of the surface's caps. A separate start, with the atom inside one of the surface's bonds to H, ended with one O–H bond open, 0.11 eV higher in r²SCAN+rVV10. That is only a local minimum, and other such structures, which can be far lower, weren't sought.", "r²SCAN+rVV10": -1.844, "rev-vdW-DF2": -1.917, "PBEsol": -1.941, "HSE06+D3(BJ)": -2.014}, {"member": "Bi", "note": "Its own record lists a doubt. The search's lowest site opens no bond of the surface's caps. A separate start, with the atom inside one of the surface's bonds to H, ended with one Si–H bond open, 0.64 eV higher in r²SCAN+rVV10. That is only a local minimum, and other such structures, which can be far lower, weren't sought.", "r²SCAN+rVV10": -1.747, "rev-vdW-DF2": -1.898, "PBEsol": -1.867, "HSE06+D3(BJ)": -1.961}], "agreement": {"margin": 0.02, "all methods": {"on_each_member's_sign": {"agree": 34, "disagree": 0}, "on_each_pair's_order": {"agree": 498, "disagree": 53, "too_close_to_tell": 10}}, "PBEsol against r²SCAN+rVV10": {"on_each_member's_sign": {"agree": 33, "disagree": 0}, "on_each_pair's_order": {"agree": 496, "disagree": 23, "too_close_to_tell": 9}, "mean_difference": -0.533, "mean_absolute_difference_as_percent_of_the_mean_size": 16.5, "mean_absolute_difference_in_changes_between_members_as_percent_of_their_mean_size": 34.2}, "rev-vdW-DF2 against r²SCAN+rVV10": {"on_each_member's_sign": {"agree": 32, "disagree": 0}, "on_each_pair's_order": {"agree": 474, "disagree": 13, "too_close_to_tell": 9}, "mean_difference": -0.031, "mean_absolute_difference_as_percent_of_the_mean_size": 6.5, "mean_absolute_difference_in_changes_between_members_as_percent_of_their_mean_size": 18.1}, "HSE06+D3(BJ) against r²SCAN+rVV10": {"on_each_member's_sign": {"agree": 28, "disagree": 0}, "on_each_pair's_order": {"agree": 345, "disagree": 30, "too_close_to_tell": 3}, "mean_difference": 0.333, "mean_absolute_difference_as_percent_of_the_mean_size": 10.4, "mean_absolute_difference_in_changes_between_members_as_percent_of_their_mean_size": 26.6}}}]}